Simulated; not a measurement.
{"title": "GeCl₄(g) → GeCl₃* + Cl*, at the two atoms of one dimer (bare Ge and bare Ge) on otherwise H-covered Ge(001)-2×1", "sort": "dissociative adsorption", "process": "epitaxy on Ge from the vapour, or its doping, pretreatment or contamination", "equation": "GeCl₄(g) → GeCl₃* + Cl*", "surface": "H-covered Ge(001)-2×1: rows of dimers, eight to a cell. Each dangling bond bears H, except at the reacting site. The site is the two atoms of one dimer (Ge and Ge), which are bare. What it costs to uncover a site isn't counted. In the equation, * marks a group on the surface.", "molecules": ["germanium tetrachloride"], "series": [{"series": "dissociative adsorption, as the reaction changes (crystal: Ge; face: (001)-2×1; cover of the other sites: H; at the two atoms of one dimer (bare Ge and bare Ge))", "what_changes": "the reaction", "here": "GeCl₄(g) → GeCl₃* + Cl*"}, {"series": "dissociative adsorption, as the crystal changes (reaction: GeCl₄(g) → GeCl₃* + Cl*; face: (001)-2×1; cover of the other sites: H; site: the two atoms of one dimer)", "what_changes": "the crystal", "here": "Ge, at the two atoms of one dimer (bare Ge and bare Ge)"}, {"series": "dissociative adsorption, as the face changes (reaction: GeCl₄(g) → GeCl₃* + Cl*; crystal: Ge; cover of the other sites: H)", "what_changes": "the face", "here": "(001)-2×1, at the two atoms of one dimer (bare Ge and bare Ge)"}, {"series": "dissociative adsorption, as the cover of the other sites changes (reaction: GeCl₄(g) → GeCl₃* + Cl*; crystal: Ge; face: (001)-2×1; at the two atoms of one dimer (bare Ge and bare Ge))", "what_changes": "the cover of the other sites", "here": "H"}, {"series": "dissociative adsorption, as the site's atoms change (reaction: GeCl₄(g) → GeCl₃* + Cl*; crystal: Ge; face: (001)-2×1; cover of the other sites: H; site: the two atoms of one dimer)", "what_changes": "the site's atoms", "here": "at the two atoms of one dimer (bare Ge and bare Ge)"}], "method": {"slab": "The slab has 7 atomic layers, and was built at the bulk's r²SCAN+rVV10 lattice constants. Its lowest two layers are held, as is the underside's ending of H. The top's reconstruction and cover were chosen, and weren't tested against others. For this record DFT relaxed all but the 64 held atoms of the slab's 158 (Ge₁₁₂H₄₆), in a periodic cell of 16.00 by 16.00 Å at 90° (2.56 nm²) that is 27.5 Å high.", "dft": "Plane-wave PAW DFT in our DFT code, with a cutoff of 510 eV (around which the plane waves fade out), the single k-point (0.25, 0.25), Gaussian smearing of 0.02 eV and a dipole correction. Each gas is one molecule in a box, at the same cutoff. Structures were converged on r²SCAN+rVV10's own forces, to 0.03 eV/Å unless a doubt says otherwise, by our optimiser, in which a learned potential only chooses the next point. Each energy is then a single point with a search for lower electronic states, magnetic ones included. The values in HSE06-D3(BJ), rev-vdW-DF2 and RPBE are such single points on r²SCAN+rVV10's structures, and not those methods' own minima or saddles. RPBE has no dispersion term, so can put a state that dispersion binds, as it does a large adsorbed molecule, far too high.", "search": "Paths were searched with the potential PET-MAD (PET-MAD-S 1.6, learned from r²SCAN without spin), with D3(BJ) added. From 2 choices of reacting atoms it relaxed 288 poses with the bonds half made, tried to climb from 7 of them to saddles, and drove the bonds from 78 other starts, and found 9 paths, repeats included. One of the lowest paths was then tried in DFT. Each saddle has a negative curvature in DFT, and was followed down on both sides. A lower path, or another reaction altogether, may exist. Any barrier between the gas and the path's start wasn't searched for in DFT.", "clusters": "A value “on a cluster” is the slab's in HSE06-D3(BJ), plus the named method's less HSE06-D3(BJ)'s on H12Cl4Ge10, which is cut from each structure around the reacting atoms, with H on its 12 cut bonds. A gas is its own cluster. Those runs are our DFT code's, all-electron and scalar-relativistic, with the functionals in x2c-TZVPPall with added diffuse functions, and with no counterpoise correction. Whatever the cluster leaves out, such as most of a molecule's binding by dispersion, stays the hybrid's. As a test of the cut, the change from r²SCAN+rVV10 to HSE06-D3(BJ) in the barrier differs by 0.04 eV between cluster and slab, or 19% of that value.", "zero_point_terms": "They are harmonic, from the vibrations of 11 atoms at and around the reacting bonds, with all the others held. Each is for r²SCAN+rVV10's own states, and needn't suit a method whose value is between others.", "warnings": "The optimiser's points go through the program's interface for dynamics, which can warn of a trajectory's energy whenever the search jumps to an unrelated structure. A real change of electronic state at a given structure shows against its single point, and is then listed as a doubt."}, "known_errors": ["This sort of step missed our check against measurements. Against 3 measured activation energies of hydrides' and HCl's sticking on Si(001) and Ge(001), with zero-point terms added and the lowest of our mechanisms for each, r²SCAN+rVV10 was off by 0.33 eV on average (98% of their mean size), and too low in each. On the same structures the error was 0.26 eV (77%) in HSE06-D3(BJ), 0.21 eV (62%) in rev-vdW-DF2, 0.19 eV (57%) in RPBE. An apparent activation energy of sticking is only a rough measure of the saddle's energy from the gas.", "In 94 random steps of this kind, a second search with two to four times the tries found a path more than 0.1 eV lower, or one with no barrier, in 6, where barriers averaged 1.0 eV. Six slower ones hadn't ended, and neither search can find a mechanism that wasn't among its routes.", "On our structures, mostly of non-metals, VASP's single points repeated 133 of r²SCAN+rVV10's barriers to 0.008 eV on average (1% of their mean size), and 159 reaction energies to 0.012 eV (1%). A finer k-mesh moved such values by under 0.01 eV on average (under 1%), and by 0.17 eV at most.", "Energies are electronic ones, extrapolated to no smearing, with no zero-point, thermal or entropy terms and no spin–orbit coupling. They hold for this slab and coverage, and the slab's size wasn't varied for this case."], "reacting_bonds": {"site_and_mechanism": "GeCl₃ goes to a surface Ge atom and Cl to the other", "bonds_to_form": ["Ge159–Ge12", "Cl160–Ge11"], "bonds_to_break": ["Ge159–Cl160"]}, "outcome": "One saddle was found on the path.", "values": [{"quantity": "barrier", "definition": "The energy of the saddle less that of the adsorbed complex. The path itself starts 0.03 eV above the latter, and no barrier between those two was calculated.", "eV": {"r²SCAN+rVV10": 0.21, "HSE06-D3(BJ)": 0.25, "rev-vdW-DF2": 0.19, "RPBE": 0.17, "ωB97M-V on a cluster": 0.32}, "agreement": "The slab's 3 methods with dispersion span 0.06 eV, or 29% of r²SCAN+rVV10's value.", "zero_point_term_to_add_eV": {"r²SCAN+rVV10": -0.01}}, {"quantity": "saddle's energy from the gas", "definition": "The energy of the saddle less that of the reactants apart. It's negative where the saddle lies below the gas's level.", "eV": {"r²SCAN+rVV10": -0.25, "HSE06-D3(BJ)": -0.38, "rev-vdW-DF2": -0.23, "RPBE": 0.46, "ωB97M-V on a cluster": -0.29}, "agreement": "The slab's 3 methods with dispersion agree on the sign, and span 0.15 eV, or 60% of r²SCAN+rVV10's value. RPBE, without dispersion, has the opposite sign to r²SCAN+rVV10.", "zero_point_term_to_add_eV": {"r²SCAN+rVV10": 0.0}}, {"quantity": "reverse barrier", "definition": "The energy of the saddle less that of the path's end.", "eV": {"r²SCAN+rVV10": 2.28, "HSE06-D3(BJ)": 2.38, "rev-vdW-DF2": 1.99, "RPBE": 1.8, "ωB97M-V on a cluster": 2.4}, "agreement": "The slab's 3 methods with dispersion span 0.39 eV, or 17% of r²SCAN+rVV10's value.", "zero_point_term_to_add_eV": {"r²SCAN+rVV10": -0.02}}, {"quantity": "largest rise", "definition": "Each method's own largest rise from one state to a later one, between the reactants and the products, among the states that it calculated. In r²SCAN+rVV10 it's from the adsorbed complex to the saddle.", "eV": {"r²SCAN+rVV10": 0.21, "HSE06-D3(BJ)": 0.25, "rev-vdW-DF2": 0.19, "RPBE": 0.46, "ωB97M-V on a cluster": 0.32}, "agreement": "The slab's 3 methods with dispersion span 0.06 eV, or 29% of r²SCAN+rVV10's value.", "zero_point_term_to_add_eV": {"r²SCAN+rVV10": -0.01}}, {"quantity": "adsorption energy", "definition": "The energy of the adsorbed complex less that of the reactants apart. It's negative where the gas binds, before it reacts. Only places near the reacting sites were searched.", "eV": {"r²SCAN+rVV10": -0.45, "HSE06-D3(BJ)": -0.63, "rev-vdW-DF2": -0.43, "RPBE": 0.29, "ωB97M-V on a cluster": -0.6}, "agreement": "The slab's 3 methods with dispersion agree on the sign, and span 0.20 eV, or 44% of r²SCAN+rVV10's value. RPBE, without dispersion, has the opposite sign to r²SCAN+rVV10.", "zero_point_term_to_add_eV": {"r²SCAN+rVV10": 0.01}}, {"quantity": "reaction energy", "definition": "The energy of the path's end less that of the reactants apart. It's negative where the step releases energy. The product is the minimum in which this path ends, and may not be the lowest.", "eV": {"r²SCAN+rVV10": -2.53, "HSE06-D3(BJ)": -2.76, "rev-vdW-DF2": -2.22, "RPBE": -1.34, "ωB97M-V on a cluster": -2.68}, "agreement": "The slab's 3 methods with dispersion agree on the sign, and span 0.54 eV, or 21% of r²SCAN+rVV10's value. RPBE, without dispersion, has the same sign as r²SCAN+rVV10.", "zero_point_term_to_add_eV": {"r²SCAN+rVV10": 0.02}}], "rate_constants": {"about": "log₁₀ of rates in s⁻¹ over one saddle at one site, by harmonic transition-state theory. Each takes its method's energies, and r²SCAN+rVV10's quantum vibrations of the atoms that the zero-point terms cover, with those under 50 cm⁻¹ raised to that. The spread is that of the methods with dispersion. It isn't the whole error, since tunnelling, other paths, anharmonic motion and the other atoms' entropy are left out. None is given where a barrier is too low for the theory, or from a molecule that the method binds by under 3kT. They haven't been checked against measurements, and aren't rates of growth or etching.", "tables": [{"of": "From the gas over the saddle. It's for a free site and an ideal gas at 1 Torr, and holds while adsorbed molecules mostly desorb again. None is given where they would mostly fill the site.", "rates": [{"celsius": 300, "log10_per_second": {"r²SCAN+rVV10": 3.0, "HSE06-D3(BJ)": 4.1, "rev-vdW-DF2": 2.8, "RPBE": -3.2, "ωB97M-V on a cluster": 3.3}, "spread_in_decades": 1.3}, {"celsius": 400, "log10_per_second": {"r²SCAN+rVV10": 2.8, "HSE06-D3(BJ)": 3.8, "rev-vdW-DF2": 2.7, "RPBE": -2.5, "ωB97M-V on a cluster": 3.1}, "spread_in_decades": 1.1}, {"celsius": 500, "log10_per_second": {"r²SCAN+rVV10": 2.7, "HSE06-D3(BJ)": 3.5, "rev-vdW-DF2": 2.6, "RPBE": -1.9, "ωB97M-V on a cluster": 2.9}, "spread_in_decades": 0.9}]}, {"of": "From the adsorbed complex over the saddle. The molecule can desorb instead, so this doesn't rank gases by how readily they react.", "rates": [{"celsius": 300, "log10_per_second": {"r²SCAN+rVV10": 10.4, "HSE06-D3(BJ)": 10.0, "rev-vdW-DF2": 10.5, "RPBE": null, "ωB97M-V on a cluster": 9.4}, "spread_in_decades": 1.1}, {"celsius": 400, "log10_per_second": {"r²SCAN+rVV10": 10.7, "HSE06-D3(BJ)": 10.4, "rev-vdW-DF2": 10.8, "RPBE": null, "ωB97M-V on a cluster": 9.9}, "spread_in_decades": 0.9}, {"celsius": 500, "log10_per_second": {"r²SCAN+rVV10": 10.9, "HSE06-D3(BJ)": 10.6, "rev-vdW-DF2": 11.0, "RPBE": null, "ωB97M-V on a cluster": 10.2}, "spread_in_decades": 0.8}]}, {"of": "Backwards from the path's end over the saddle.", "rates": [{"celsius": 300, "log10_per_second": {"r²SCAN+rVV10": -7.4, "HSE06-D3(BJ)": -8.2, "rev-vdW-DF2": -4.8, "RPBE": -3.1, "ωB97M-V on a cluster": -8.4}, "spread_in_decades": 3.6}, {"celsius": 400, "log10_per_second": {"r²SCAN+rVV10": -4.4, "HSE06-D3(BJ)": -5.1, "rev-vdW-DF2": -2.2, "RPBE": -0.8, "ωB97M-V on a cluster": -5.2}, "spread_in_decades": 3.0}, {"celsius": 500, "log10_per_second": {"r²SCAN+rVV10": -2.2, "HSE06-D3(BJ)": -2.8, "rev-vdW-DF2": -0.3, "RPBE": 1.0, "ωB97M-V on a cluster": -2.9}, "spread_in_decades": 2.6}]}]}, "states": {"about": "All of these are r²SCAN+rVV10's, unless a key names another method. An atom's number is its place in the cell, and a bonded neighbour is any atom within about 1.3 times the sum of the covalent radii, which at a saddle can be a mere contact. Energies count from the surface before the step, with any arriving gas far away. An imaginary wavenumber is from DFT's curvature along a direction that the optimiser's model gave, so its size is a lower limit. Bader's charges are left out where their basins were doubtful, and on a slab with covalent bonds between like atoms, where their signs can mislead. Löwdin's are on another scale, and are too positive by the electrons that their orbitals miss, as their mean shows. A slab's gap and edges are those of the whole thin slab at its k-points, surface states and underside included, so they aren't the material's own. Those points omit Γ, so they can overstate even the slab's gap, and serve only to compare states. Where a molecule has no bound empty level, its LUMO is a state of its box. The dipole is the whole cell's, and is positive where its positive end is on top.", "in_order": [{"state": "the surface before the step", "is": "a minimum", "bonded_neighbours_Å": {"Ge11": "Ge23 2.43, Ge27 2.44, Ge12 2.50", "Ge12": "Ge11 2.50, Ge28 2.52, Ge24 2.52"}, "loewdin_charges_e": {"Ge11": 0.21, "Ge12": -0.1, "mean of all atoms": 0.03}, "gap_eV": {"r²SCAN+rVV10": 1.12, "HSE06-D3(BJ)": 1.5}, "band_edges_from_the_vacuum_eV": {"r²SCAN+rVV10": {"highest_filled": -5.08, "lowest_empty": -3.97}, "HSE06-D3(BJ)": {"highest_filled": -5.24, "lowest_empty": -3.74}}, "dipole_e_Å": 0.15}, {"state": "the arriving gas", "is": "a molecule of GeCl₄", "lengths_Å": {"Ge159–Cl160": 2.11}, "bonded_neighbours_Å": {"Ge159": "Cl160 2.11, Cl161 2.11, Cl162 2.11, Cl163 2.11", "Cl160": "Ge159 2.11"}, "loewdin_charges_e": {"Ge159": 1.06, "Cl160": -0.19, "mean of all atoms": 0.06}, "homo_lumo_gap_eV": {"r²SCAN+rVV10": 5.29, "HSE06-D3(BJ)": 6.33}}, {"state": "the adsorbed complex", "is": "a minimum off the path, the lowest that was found with the gas whole, which may lie at another site", "energy_eV": -0.45, "lengths_Å": {"Ge159–Cl160": 2.11, "Cl162–Ge11": 3.25, "Cl162–Ge23": 3.76}, "bonded_neighbours_Å": {"Ge11": "Ge23 2.44, Ge27 2.44, Ge12 2.52", "Ge23": "Ge11 2.44, Ge7 2.45, Ge39 2.47, Ge38 2.48", "Ge159": "Cl163 2.11, Cl160 2.11, Cl161 2.11, Cl162 2.13", "Cl160": "Ge159 2.11", "Cl162": "Ge159 2.13"}, "loewdin_charges_e": {"Ge11": 0.21, "Ge23": -0.02, "Ge159": 1.04, "Cl160": -0.17, "Cl162": -0.17, "mean of all atoms": 0.03}, "gap_eV": {"r²SCAN+rVV10": 1.23, "HSE06-D3(BJ)": 1.61}, "dipole_e_Å": 0.28}, {"state": "the path's start", "is": "a minimum", "energy_eV": -0.42, "lengths_Å": {"Ge159–Ge12": 4.28, "Cl160–Ge11": 3.04, "Ge159–Cl160": 2.14}}, {"state": "the saddle", "is": "a saddle", "energy_eV": -0.25, "lengths_Å": {"Ge159–Ge12": 3.4, "Cl160–Ge11": 2.6, "Ge159–Cl160": 2.23}, "angles_deg": {"Cl160–Ge159–Ge12": 81, "Ge159–Cl160–Ge11": 105}, "imaginary_wavenumber_per_cm": 87, "bonded_neighbours_Å": {"Ge11": "Ge23 2.44, Ge27 2.44, Ge12 2.51, Cl160 2.60", "Ge12": "Ge24 2.51, Ge28 2.51, Ge11 2.51", "Ge159": "Cl163 2.13, Cl162 2.13, Cl161 2.14, Cl160 2.23", "Cl160": "Ge159 2.23, Ge11 2.60"}, "loewdin_charges_e": {"Ge11": 0.21, "Ge12": -0.15, "Ge159": 0.97, "Cl160": -0.11, "mean of all atoms": 0.03}, "gap_eV": {"r²SCAN+rVV10": 0.98, "HSE06-D3(BJ)": 1.44}, "dipole_e_Å": 0.08}, {"state": "the path's end", "is": "a minimum", "energy_eV": -2.53, "lengths_Å": {"Ge159–Ge12": 2.44, "Cl160–Ge11": 2.18, "Ge159–Cl160": 4.49}, "bonded_neighbours_Å": {"Ge11": "Cl160 2.18, Ge23 2.46, Ge27 2.46, Ge12 2.52", "Ge12": "Ge159 2.44, Ge24 2.45, Ge28 2.45, Ge11 2.52", "Ge159": "Cl161 2.14, Cl163 2.17, Cl162 2.17, Ge12 2.44", "Cl160": "Ge11 2.18"}, "loewdin_charges_e": {"Ge11": 0.32, "Ge12": -0.03, "Ge159": 0.79, "Cl160": -0.26, "mean of all atoms": 0.03}, "gap_eV": {"r²SCAN+rVV10": 1.77, "HSE06-D3(BJ)": 2.16}, "dipole_e_Å": -0.38}]}, "structures": {"about": "Positions in Å of the reacting groups and the atoms that hold them, with the vacuum along +z. The slab is periodic in its plane, so two bonded atoms may be printed a cell apart. The minima and saddles are r²SCAN+rVV10's.", "the path's start": "Ge11 9.07 8.00 14.98; Ge12 11.48 8.00 15.75; Ge23 8.11 5.96 14.05; Ge24 11.88 6.10 14.13; Ge27 8.10 10.04 14.05; Ge28 11.88 9.90 14.13; Ge159 8.74 8.00 19.03; Cl160 7.30 7.99 17.45; Cl161 7.70 8.00 20.87; Cl162 9.92 6.26 18.87; Cl163 9.91 9.75 18.86", "the saddle": "Ge11 8.98 8.00 15.01; Ge12 11.41 8.00 15.66; Ge23 8.09 5.94 14.05; Ge24 11.89 6.08 14.13; Ge27 8.09 10.06 14.05; Ge28 11.89 9.92 14.13; Ge159 9.95 8.00 18.73; Cl160 8.12 8.00 17.46; Cl161 8.99 8.00 20.64; Cl162 10.98 6.13 18.70; Cl163 10.98 9.86 18.70", "the path's end": "Ge11 8.73 8.00 15.27; Ge12 11.25 8.00 15.24; Ge23 8.11 5.96 14.06; Ge24 11.90 5.96 14.05; Ge27 8.11 10.04 14.06; Ge28 11.90 10.04 14.05; Ge159 12.46 7.99 17.36; Cl160 7.97 8.00 17.32; Cl161 11.39 7.97 19.21; Cl162 13.81 6.28 17.42; Cl163 13.79 9.71 17.45"}, "run_times": ["relaxations with the learned potential PET-MAD and D3(BJ) (158 atoms): 27 s on 8 vCPUs (Intel Xeon).", "search for the step's paths with the learned potential PET-MAD and D3(BJ), 2 runs (163 atoms): 8,946 to 15,382 s each on 16 vCPUs (AMD EPYC).", "r²SCAN+rVV10 relaxation in our DFT code, with the learned potential PET-MAD choosing the steps, 8 runs (158 to 163 atoms): 108 to 454 s each on 16 vCPUs (AMD EPYC, Intel Xeon).", "r²SCAN+rVV10 single point in our DFT code, with a search for lower electronic states, 11 runs (158 to 163 atoms): 247 to 592 s each on 16 vCPUs (AMD EPYC, Intel Xeon).", "r²SCAN+rVV10 relaxation of a molecule in our DFT code, with the learned potential PET-MAD choosing the steps (5 atoms): 18 s on 8 vCPUs (AMD EPYC).", "r²SCAN+rVV10 single point of a molecule in our DFT code, with a search for lower electronic states (5 atoms): 20 s on 8 vCPUs (AMD EPYC).", "r²SCAN+rVV10 search for saddles and their ends in our DFT code, with the learned potential PET-MAD choosing the steps, 2 runs (163 atoms): 4,254 to 10,677 s each on 16 vCPUs (AMD EPYC, Intel Xeon).", "search for the lowest product with the learned potential PET-MAD and D3(BJ) (163 atoms): 442 s on 16 vCPUs (AMD EPYC).", "rev-vdW-DF2 single point of a molecule in our DFT code, with a search for lower electronic states (5 atoms): 14 s on 8 vCPUs (AMD EPYC).", "RPBE single point of a molecule in our DFT code, with a search for lower electronic states (5 atoms): 8 s on 8 vCPUs (AMD EPYC).", "HSE06-D3(BJ) single point of a molecule in our DFT code, with a search for lower electronic states (5 atoms): 18 s on 8 vCPUs (AMD EPYC).", "rev-vdW-DF2 single point in our DFT code, with a search for lower electronic states, 3 runs (158 to 163 atoms): 143 to 378 s each on 16 vCPUs (AMD EPYC, AMD EPYC 9755).", "RPBE single point in our DFT code, with a search for lower electronic states, 3 runs (158 to 163 atoms): 138 to 336 s each on 16 vCPUs (AMD EPYC, AMD EPYC 9755, Intel Xeon).", "HSE06-D3(BJ) single point in our DFT code, with a search for lower electronic states (158 atoms): 40 s on one H200.", "HSE06-D3(BJ) single point in our DFT code, with a search for lower electronic states, 2 runs (163 atoms): 50 s each on one H100.", "r²SCAN+rVV10 force constants by finite differences in our DFT code, 6 runs (158 to 163 atoms): 803 to 4,626 s each on 16 vCPUs (AMD EPYC, AMD EPYC 9755, Intel Xeon, Intel Xeon 6975P-C).", "r²SCAN+rVV10 force constants by finite differences in our DFT code (5 atoms): 67 s on 8 vCPUs (AMD EPYC).", "ωB97M-V single point in our DFT code, with a search for lower electronic states (163 atoms): 150 s on one H100.", "rev-vdW-DF2 single points on 3 structures in our DFT code, with a search for lower electronic states (163 atoms): 940 s on 16 vCPUs (Intel Xeon).", "RPBE single points on 3 structures in our DFT code, with a search for lower electronic states (163 atoms): 773 s on 16 vCPUs (Intel Xeon 6975P-C).", "HSE06-D3(BJ) single points on 3 structures in our DFT code, with a search for lower electronic states (163 atoms): 133 s on one H100.", "single points of a molecule or a capped cluster in HSE06-D3(BJ), ωB97M-V, r²SCAN+rVV10, in a triple-zeta basis, in our DFT code, 2 runs (5 to 21 atoms): 5 to 26 s each on 8 vCPUs (AMD EPYC).", "single points of a molecule or a capped cluster in HSE06-D3(BJ), ωB97M-V, r²SCAN+rVV10, in a triple-zeta basis, in our DFT code, 3 runs (26 atoms): 41 to 47 s each on 16 vCPUs (AMD EPYC 9755, Intel Xeon 6975P-C)."]}